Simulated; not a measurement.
{"formula": "MnRe2O8", "space_group": "C2/m", "property": "band gap and magnetic moments under pressure", "method": {"name": "r²SCAN+U+rVV10 (U = 1.7 eV on Mn), from cells of slightly less and more volume with the shape and atoms relaxed, at 0 K", "program": "our DFT code", "known_error": "In our tests of r²SCAN on nine mostly stiff crystals without moments, the gap's dE/d ln V was on average 1.0 eV from the measured one and its dE/dP 7 meV per GPa, though a soft crystal's error per GPa can be many times that, and those tests say nothing of a magnet's slopes."}, "notes": ["Its molecules, chains or layers are only weakly bound to one another, so the modulus, and any slope per GPa, is rough.", "The slopes leave out spin–orbit coupling, which can change them.", "The remaining notes are on the crystal's structure and ground state.", "In our tests on oxides, the gap in r²SCAN with a U missed measured ones by 0.5 eV on average, and was about as often too wide as too narrow.", "r²SCAN+U+rVV10 can choose the wrong magnetic order, or give one to a crystal that really has none."], "structure": {"cell": {"a": 9.954, "b": 5.946, "c": 5.4, "beta": 92.5}, "sites": [["Mn", "2a", 0, 0, 0], ["Re", "4i", 0.3304, 0, 0.3092], ["O", "4i", 0.1561, 0, 0.2853], ["O", "4i", 0.3743, 0, 0.6193], ["O", "8j", 0.1123, 0.2569, 0.8289]], "relaxed_in": "r²SCAN+U+rVV10 (U = 1.7 eV on Mn)", "starting_structure": "a calculated one from the Materials Project"}, "values": {"gap_slope_with_pressure_meV_per_GPa": -155, "gap_slope_with_log_volume_eV": 2.5, "least_direct_gap_slope_with_log_volume_eV": 2.5, "log_moment_slope_with_log_volume": 0.0, "hydrostatic_bulk_modulus_GPa": 16.1}, "ground_state": {"method": "r²SCAN+U+rVV10", "program": "our DFT code", "energy_above_hull_meV_per_atom": 0, "band_gap_eV": 2.77, "band_gap_with_spin_orbit_eV": 2.76, "magnetic_order": "antiferromagnetic"}, "repeats": [{"of": "a calculation under pressure", "report": ["This is VASP's calculation of the response to pressure, in r²SCAN+U+rVV10, after the crystal was relaxed again.", "Under pressure: with 2% less and more volume (steps of 0.02 in ln V), and the shape and atoms relaxed, in the same magnetic order, the pressure changes by +0.35 and −0.26 GPa, which is a bulk modulus of 15.1 GPa.", "The r²SCAN+U+rVV10 gap changes by −47 meV when squeezed and by +45 meV when stretched, so dE/d ln V is 2.29 eV and dE/dP is −151.6 meV per GPa.", "The gap stays direct, so the least direct gap has the same slope.", "The integral of the spin density's size, which is 0.45 μB per atom, changes by 0.00% when squeezed and by 0.00% when stretched, so d ln m/d ln V is 0.00.", "To allow for noise, this repeat takes a kink 1.5 times as large as a first run would. It may leave a strained cell's shape less fully relaxed, and doesn't refine its search for the band edges."], "run_times": {"this_calculation": ["The learned potential PET-OMat, finite-difference Hessian to precondition DFT's relaxation, 6 runs (22 atoms): 9 to 14 s each on 4 vCPUs (AMD EPYC), summing to 68 s."]}}], "notes_on_the_results": {"notes": ["With 2% less and more volume (steps of 0.02 in ln V), and the shape and atoms relaxed, in the same magnetic order, the pressure changes by +0.37 and −0.27 GPa, which is a bulk modulus of 16.1 GPa. Each 1% of volume changes a by 0.16%, b by 0.00% and c by 0.84%, and the angles too.", "The r²SCAN+U+rVV10 gap changes by −52 meV when squeezed and by +48 meV when stretched, so dE/d ln V is 2.50 eV and dE/dP is −155.3 meV per GPa.", "The gap stays direct, so the least direct gap has nearly the same slope.", "The integral of the spin density's size, which is 0.45 μB per atom, changes by 0.00% when squeezed and by 0.00% when stretched, so d ln m/d ln V is 0.00.", "The remaining notes are on the crystal's structure and ground state.", "The crystal's relaxation began in space group P-3 with 11 atoms in the primitive cell, and didn't keep that symmetry.", "An estimate puts this formula's other structure higher. It rests on a stored DFT result in our DFT code's r²SCAN+U+rVV10."]}, "run_times": {"this_property": ["Our DFT code, r²SCAN+U+rVV10 relaxation in a fixed cell, 9 runs (22 atoms, 144 k-points, spin-polarised): from 25 s (1 step) to 72 s (6 steps) on 16 vCPUs (AMD EPYC), summing to 6.5 min.", "Our DFT code, r²SCAN+U+rVV10 single point with band energies, 3 runs (22 atoms, 144 k-points, bands at 43 k-points, spin-polarised): 18 to 31 s each on 16 vCPUs (AMD EPYC), summing to 68 s.", "Together these used 2.0 vCPU-hours."]}}